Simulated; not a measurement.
{"formula": "NiSe4S2Br2", "space_group": "P-1", "property": "orbital make-up of the electronic states", "method": {"name": "r²SCAN+rVV10, with Löwdin's projections of the states", "program": "our DFT code", "known_error": "In our tests on 61 crystals, our DFT code and VASP agreed within 0.05 eV on a centre and 1 point on a share nine times in ten, but another choice of orbitals often changes a share by 10 to 60% of itself, and typically moves a centre by 0.1 eV, or by 0.3 for an early metal's d and 0.7 for a metal's p."}, "notes": ["Our DFT code projects the states on free atoms' orbitals, made orthogonal by Löwdin's method, and our own script averages over energy, so counts and shares are approximate.", "A shell's centre is the mean energy of the middle 80% of its filled states, over all its element's atoms, and its marks are the means around their 10% and 90% points. Its count includes its share of the bonds, so a formally empty shell has one too.", "Energies are from the valence-band top, and states are counted down to −12 eV, or −17 for Se 4p, S 3p and Br 4p. A shell may have gaps between its marks, so its centre is a mean and needn't be a level. Weight in a distant band can pull a mark far out, and the centre too.", "The shares of the highest filled and the lowest empty state are means over any states that are degenerate with them. Those within 0.3 eV can differ, since a flatter band nearby can outweigh that state.", "The rest of the states lies in shells that aren't named, such as most elements' outer s, or in no orbital, as between the atoms. Most metals' empty p shells aren't projected on, so their neighbours' counts and shares take in part of that weight.", "These states are calculated without spin–orbit coupling, which would split Br 4p and Se 4p."], "caution": "The crystal's structure or ground state is in some doubt; see the notes after the results.", "structure": {"cell": {"a": 4.306, "b": 7.38, "c": 7.823, "alpha": 65.8, "beta": 86.45, "gamma": 81.07}, "sites": [["Ni", "1a", 0, 0, 0], ["Se", "2i", 0.0632, 0.5267, 0.7525], ["Se", "2i", 0.1512, 0.7427, 0.281], ["S", "2i", 0.1641, 0.2208, 0.4893], ["Br", "2i", 0.394, 0.8363, 0.878]], "relaxed_in": "r²SCAN+rVV10", "starting_structure": "a calculated one, made by putting other elements into a structure from the Materials Project or the Crystallography Open Database and relaxing it with the learned potential PET-OMat"}, "values": {"filled_shells": {"Ni 3d": {"electrons_per_atom": 8.8, "centre_eV": -1.3, "lower_mark_eV": -3.6, "upper_mark_eV": -0.2}, "Se 4p": {"electrons_per_atom": 3.9, "centre_eV": null, "lower_mark_eV": null, "upper_mark_eV": -0.9}, "S 3p": {"electrons_per_atom": 4.2, "centre_eV": null, "lower_mark_eV": null, "upper_mark_eV": -0.9}, "Br 4p": {"electrons_per_atom": 5.4, "centre_eV": -2.73, "lower_mark_eV": -4.8, "upper_mark_eV": -1.0}}, "shares_within_0.3_eV_of_the_valence_band_top_percent": {"Ni 3d": 68, "Br 4p": 15, "Se 4p": 9, "S 3p": 5, "the rest": 4}, "shares_within_0.3_eV_of_the_conduction_band_bottom_percent": {"Ni 3d": 41, "Se 4p": 29, "Br 4p": 19, "S 3p": 5, "the rest": 6}, "shares_of_the_highest_filled_state_percent": {"Ni 3d": 51, "Se 4p": 18, "S 3p": 16, "Br 4p": 11, "the rest": 3}, "shares_of_the_lowest_empty_state_percent": {"Ni 3d": 38, "Se 4p": 26, "Br 4p": 17, "S 3p": 10, "the rest": 8}}, "ground_state": {"method": "r²SCAN+rVV10", "program": "our DFT code", "energy_above_hull_meV_per_atom": 95, "magnetic_order": "none"}, "notes_on_the_results": {"notes": ["Part of Se 4p lies far down, among the s bands, which pull its lower mark down to −8.2 eV, and can pull its centre too, which comes out at −3.74 eV, so neither is given as a value.", "Part of S 3p lies far down, among the s bands, which pull its lower mark down to −8.2 eV, and can pull its centre too, which comes out at −3.55 eV, so neither is given as a value.", "The remaining notes are on the crystal's structure and ground state.", "At its size, the gap in r²SCAN+rVV10 is typically 20 to 40% too narrow, by our tests, and can be under half the real one."]}, "run_times": {"this_property": ["Our DFT code, r²SCAN+rVV10 single point with density of states (9 atoms, 140 k-points, 936-point k-mesh for the density of states): 35 s on 16 vCPUs (Intel Xeon)."]}}